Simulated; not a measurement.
{"formula": "TlBSe3", "space_group": "Cc", "property": "relaxed structure and formation energy", "method": {"name": "r²SCAN", "program": "our DFT code", "known_error": "On compounds other than oxides and halides in our tests, it missed measured formation enthalpies by 0.06 eV per atom and volumes by 1.6% on average. Its competing phases and elements may have used any of our builds. Put on one zero, their energies agreed within 0.13 meV per atom in nine of ten, but about one magnetic run in fifty ended in another state."}, "notes": ["A learned potential took the relaxation's first steps, and DFT finished it. No distortion of lower symmetry was looked for, except any that an order of spins or orbitals brings, so the crystal may be unstable against one.", "The values with spin–orbit coupling rest on a further run, with no atom moved. All the others leave it out. In our tests on six compounds, our DFT code and VASP differed by 0.01 eV per atom on average in the coupling's effect on the formation energy.", "The hull is built from a list of measured and predicted phases of these elements, in the same method. Most of those were relaxed by a learned potential and then loosely by DFT, which in a few left the potential's cell as it was.", "Without spin–orbit coupling, which lowers free atoms of Tl, Pb, Bi and Po, the cohesive energy is too high.", "A label such as Se1 counts that element's sites, in the structure's order."], "caution": "Some of these results are doubtful; see the notes after them.", "structure": {"cell": {"a": 7.366, "b": 12.324, "c": 6.207, "beta": 116.77}, "sites": [["Tl", "4a", 0, 0.169, 0], ["B", "4a", 0.0341, 0.4774, 0.5981], ["Se", "4a", 0.208, 0.4481, 0.9583], ["Se", "4a", 0.2748, 0.066, 0.5415], ["Se", "4a", 0.4214, 0.1643, 0.9096]], "relaxed_in": "r²SCAN", "before_relaxation": {"source": "a measured one from the Crystallography Open Database", "space_group": "Cc", "cell": {"a": 7.236, "b": 12.109, "c": 6.166, "beta": 117.31}, "sites": [["Tl", "4a", 0, 0.1755, 0], ["B", "4a", 0.041, 0.4761, 0.609], ["Se", "4a", 0.2197, 0.4473, 0.9714], ["Se", "4a", 0.2771, 0.0664, 0.5466], ["Se", "4a", 0.4282, 0.1674, 0.9144]]}}, "values": {"formation_energy_eV_per_atom": -0.297, "energy_above_hull_meV_per_atom": 5, "cohesive_energy_eV_per_atom": 3.47, "band_gap_eV": 1.15, "gap_is_direct": false, "least_direct_gap_eV": 1.67, "density_g_per_cm3": 5.97, "volume_Å3_per_atom": 25.15, "magnetic_order": "none", "formation_energy_with_spin_orbit_eV_per_atom": -0.266, "band_gap_with_spin_orbit_eV": 1.07, "least_direct_gap_with_spin_orbit_eV": 1.56, "dimensions_of_bonding": 3, "is_polar": true, "nearest_neighbours_Å": {"B–Se": 2.05, "Tl–Se": 3.3}, "neighbours": {"Tl": "8 Se at 3.30 to 3.82 Å [2 more Se at 4.01 to 4.04 Å]", "B": "4 Se (1 at 2.05, 2 at 2.06 and 1 at 2.09 Å)", "Se1": "2 B at 2.05 and 2.06 Å (100° apart) and 3 Tl (1 at 3.39, 1 at 3.41 and 1 at 3.82 Å)", "Se2": "1 B at 2.09 Å, 1 Se at 2.37 Å (B–Se–Se 97°) and 3 Tl (1 at 3.30, 1 at 3.48 and 1 at 3.72 Å)", "Se3": "1 B at 2.06 Å, 1 Se at 2.37 Å (B–Se–Se 90°) and 2 Tl at 3.39 and 3.51 Å"}, "shortest_distances_of_other_pairs_Å": {"Tl–B": 3.98}, "lowest_mixture_of_other_formulas": [{"formula": "Tl2B2Se7", "space_group": "C2/c", "share_of_atoms": 0.834, "formation_energy_eV_per_atom": -0.287, "structure_is_from": "the Materials Project"}, {"formula": "Tl4B9Se9", "space_group": "P-1", "share_of_atoms": 0.093, "formation_energy_eV_per_atom": -0.359, "structure_is_by_analogy": true}, {"formula": "Tl3BSe3", "space_group": "P2_1/m", "share_of_atoms": 0.074, "formation_energy_eV_per_atom": -0.401, "structure_is_from": "the Materials Project"}], "energy_above_that_mixture_meV_per_atom": 5}, "measured": ["Measured at an unlisted temperature: a = 7.236 Å, b = 12.109 Å, c = 6.166 Å and β = 117.31° (Lindemann et al., Journal of Solid State Chemistry, 2001; COD 1511326). The relaxed volume is 4.8% larger. In the measured cell, the relaxed fractional coordinates put every atom within 0.09 Å of its measured place.", "Measured: volume 24.00 Å³/atom (diffraction)."], "notes_on_the_results": {"notes": ["Through its 8 Se, Tl shares edges with 4 Tl and 3 B, and corners with 6 Tl and 5 B. Through its 4 Se, B shares edges with 3 Tl, and corners with 5 Tl and 2 B (B–Se–B 100°).", "The formation energy is relative to hcp Tl, α-rhombohedral B and trigonal Se.", "An estimate puts this formula's other structure higher. It rests on a stored DFT result in our DFT code's r²SCAN+rVV10, shifted by a fit to the scale of our DFT code's r²SCAN. Only the shift depends on a structure that a learned potential relaxed. The nearest is in space group P2_1/c, and is estimated to lie about 5 meV per atom higher.", "The relaxed crystal is itself among the listed phases, one from the Materials Project, and the Materials Project or the COD lists a sample in its space group.", "No moments survive from a start with parallel spins.", "The band gap is indirect, from Γ to a point near k = (0.06, 1, 0.29). The least direct gap lies at a point near k = (0.03, 1, 0.28). Here k is in the reciprocal axes of the conventional cell.", "Without spin–orbit coupling, a narrow gap in r²SCAN of a compound of Sb, Te, Hg or Tl can be too wide as well as too narrow."]}, "run_times": {"relaxation_and_ground_state": ["Our DFT code, r²SCAN single point, 2 runs (10 atoms, 36 k-points): 10 s and 19 s (spin-polarised) on 4 vCPUs (AMD EPYC).", "Our DFT code, r²SCAN relaxation (10 atoms, 36 k-points, 9 steps): 34 s on 4 vCPUs (AMD EPYC).", "Our DFT code, r²SCAN relaxation (10 atoms, 150 k-points, 2 steps): 12 s on 16 vCPUs (AMD EPYC).", "Our DFT code, r²SCAN single point with band energies (10 atoms, 36 k-points, bands at 98 k-points): 14 s on 16 vCPUs (AMD EPYC).", "Our DFT code, r²SCAN single point with band energies (10 atoms, 36 k-points, bands at 33 k-points): 24 s on 4 vCPUs (AMD EPYC).", "Our DFT code, r²SCAN+SOC single point with band energies (10 atoms, 36 k-points, bands at 13 k-points): 16 s on 16 vCPUs (AMD EPYC).", "Together these used 17 vCPU-minutes."]}}